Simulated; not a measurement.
{"formula": "HfWMn2", "space_group": "Fm-3m", "property": "optical response and colour of a metal", "method": {"name": "r²SCAN", "program": "dft", "known_error": "In our tests on 21 metals, its reflectance near 633 nm missed the measured one by 4 percentage points in the median, but by 19 to 28 in copper, TiN and AuAl₂, and in an earlier test by 38 in VN."}, "notes": ["The spectrum is that of independent particles, without local fields or spin–orbit coupling. The free electrons' damping isn't calculated, but taken as 0.1 eV. The transitions between bands are smeared by 0.1 eV, and their lifetimes, which would smooth peaks and dips, are left out.", "A reflectance is a flat surface's at normal incidence, and the colour is that of its mirror reflection in daylight. They and ε are means over polarisations. The film is free-standing and has that mean ε, and the sunlight is AM1.5G. The sphere is far smaller than the wavelength, and a value for a range is a mean over photon energy.", "The lowest plasmon is taken as the first energy at which ε₁ rises through zero with an ε₂ under 2, or under 5 if that zero is sharp. The strongest peak of energy loss can lie far higher. Over 8 eV ε₁ often grazes zero, so the plasmon can be many eV wide, and another zero could have counted. Its energy hasn't been tested against measurement."], "structure": {"cell": {"a": 6.097}, "sites": [["Hf", "4a", 0, 0, 0], ["W", "4b", 0.5, 0.5, 0.5], ["Mn", "8c", 0.25, 0.25, 0.25]], "relaxed_in": "r²SCAN", "starting_structure": "a calculated one from the Alexandria database"}, "values": {"unscreened_plasma_energy_of_free_electrons_eV": 3.29, "lowest_plasmon_eV": 14.65, "interband_onset_eV": null, "reflectance_percent": {"450 nm": 62, "550 nm": 63, "633 nm": 61, "650 nm": 61}, "permittivity_at_633_nm": {"ε1": 18, "ε2": 41}, "interband_ε2": {"0.5 eV": 44, "0.75 eV": 37, "1 eV": 21, "1.25 eV": 21, "1.5 eV": 36, "2 eV": 41, "3 eV": 31, "5 eV": 12}, "colour_CIELAB": {"L*": 83, "a*": -2, "b*": 0, "C*": 2}, "sunlight_absorbed_by_an_opaque_piece_percent": 40, "daylight_through_a_10_nm_film_percent": 9, "absorption_of_a_small_sphere_in_water_um2_per_um3": {"400 to 700 nm": 6.6, "700 to 1350 nm": 2.3}, "mean_interband_ε2_from_800_to_2500_nm": 31}, "ground_state": {"method": "r²SCAN", "program": "dft", "energy_above_hull_meV_per_atom": 201, "magnetic_order": "none"}, "notes_on_the_results": {"notes": ["The mean ε₁ first rises through zero at 0.41 eV, but with an ε₂ of 54 that is too damped to count as a plasmon. The lowest zero that is sharp, or has little loss, is the plasmon at 14.65 eV.", "Up to 8 eV, the mean ε₂ of the transitions between bands has local peaks of 49 at 0.6 eV, 44 at 2.3 eV and 13 at 5.9 eV. It is already over 1 at 0.3 eV, the lowest energy that is looked at, so no onset is given. A clear window, in which it stays under 1 just above the plasmon, is looked for only where the plasmon lies under 5 eV.", "Between 0.5 and 5 eV, a small sphere of it in water absorbs with its most prominent peak at 4.36 eV, where its cross-section for each volume is 42 μm² per μm³ and ε is −3.7 + 11i. The sphere's plasmon needs ε₁ near −3.5 and a small ε₂."]}, "run_times": {"this_property": ["r²SCAN single point with independent-particle optics (4 atoms, 1,024 k-points, 75 bands, k·p interpolation between the k-points): 36 s on 4 vCPUs (Intel Xeon)."]}}